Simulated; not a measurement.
{"formula": "ScTi6Sn4", "space_group": "R-3m", "property": "magnetic moments under pressure", "method": {"name": "r²SCAN, from cells of slightly less and more volume with the shape and atoms relaxed, at 0 K", "program": "dft", "known_error": "In our tests of r²SCAN on three strongly magnetic metals, the net moment's fall with pressure was within 12% of the measured one in two of them, but three times too small in YFe₂, and in 29 crystals whose d ln m/d ln V was 1 or more, another meta-GGA found no magnetic order in half, and typically differed by a factor of two in the rest."}, "notes": ["The values leave out spin–orbit coupling.", "The remaining notes are on the crystal's structure and ground state.", "r²SCAN can give a metal moments that are too large, or that the real one lacks, and can choose the wrong order."], "caution": "The crystal's structure or ground state is in some doubt; see the notes after the results.", "structure": {"cell": {"a": 5.772, "c": 22.576}, "sites": [["Sc", "3a", 0, 0, 0], ["Ti", "18h", 0.1618, 0.8382, 0.4384], ["Sn", "6c", 0, 0, 0.1257], ["Sn", "6c", 0, 0, 0.3321]], "relaxed_in": "r²SCAN", "starting_structure": "a calculated one from the Open Quantum Materials Database"}, "values": {"log_moment_slope_with_log_volume": 1.58, "hydrostatic_bulk_modulus_GPa": 101}, "ground_state": {"method": "r²SCAN", "program": "dft", "energy_above_hull_meV_per_atom": 0, "magnetic_order": "ferromagnetic", "kind_of_order_is_decided_in_this_method": false}, "notes_on_the_results": {"notes": ["With 2% less and more volume (steps of 0.02 in ln V), and the shape and atoms relaxed, in the same magnetic order, the pressure changes by +2.10 and −1.94 GPa, which is a bulk modulus of 101 GPa. Each 1% of volume changes a by 0.37% and c by 0.27%.", "The integral of the spin density's size, which is 0.66 μB per atom, changes by −3.37% when squeezed and by +2.94% when stretched, so d ln m/d ln V is 1.58. The net moment changes by −0.177 and +0.148 μB per formula unit.", "The remaining notes are on the crystal's structure and ground state.", "The magnetic order is undecided, since the lowest states are too close to rank with confidence."]}, "run_times": {"this_property": ["r²SCAN relaxation in a fixed cell, 5 runs (11 atoms, 500 k-points, spin-polarised): from 26 s (2 steps) to 38 s (4 steps) on 16 vCPUs (AMD EPYC), summing to 2.7 min."]}}